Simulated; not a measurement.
{"formula": "Co2MnO6", "space_group": "Cmce", "property": "magnetic ground state among collinear orders", "method": {"name": "r²SCAN+U+rVV10 (U = 2.3 eV on Co and 1.7 eV on Mn)", "program": "dft", "known_error": "On oxides and halides with a U in our tests, it told rightly whether a magnet has a net moment or is an antiferromagnet in 158 of 184, missed measured ordered moments by 0.3 μB on average, and gave an order to 10 of 11 that really have none. Its competing phases and elements may have used any of our builds. Put on one zero, their energies agreed within 0.13 meV per atom in nine of ten, but about one magnetic run in fifty ended in another state."}, "notes": ["The moments are spins alone, and a site's is that within a sphere whose radius is about 0.4 of its atom's shortest bond.", "A label such as O1 counts that element's sites, in the structure's order.", "In our tests on oxides, the gap in r²SCAN with a U missed measured ones by 0.5 eV on average, and was about as often too wide as too narrow."], "caution": "Some of these results are doubtful; see the notes after them.", "values": {"magnetic_order": "ferrimagnetic", "kind_of_order_is_decided_in_this_method": false, "net_moment_μB_per_formula_unit": 3.0, "magnetisation_T": 0.38, "site_moments_μB": {"Co": [1.11, -0.94], "Mn": 2.64, "O1": -0.03, "O2": -0.03}, "list_of_orders": [{"order": "the ground state's order (spins opposed in all of the Co–Co pairs at 2.82 Å, all at 4.67 Å and none of the Mn–Mn pairs at 5.08 Å)", "energy_meV_per_magnetic_atom": -4.7}, {"order": "spins opposed in all of the Co–Co pairs at 2.82 Å, none at 4.67 Å and none of the Mn–Mn pairs at 5.08 Å", "energy_meV_per_magnetic_atom": -4.5}, {"order": "spins opposed in all of the Co–Co pairs at 2.82 Å, all at 4.67 Å and all of the Mn–Mn pairs at 5.08 Å", "energy_meV_per_magnetic_atom": -4.4}, {"order": "parallel spins", "energy_meV_per_magnetic_atom": 0}, {"order": "Co opposed to Mn", "energy_meV_per_magnetic_atom": 7.9}]}, "structure": {"cell": {"a": 8.486, "b": 4.877, "c": 8.888}, "sites": [["Co", "8d", 0.3334, 0, 0], ["Mn", "4a", 0, 0, 0], ["O", "8f", 0, 0.1626, 0.3943], ["O", "16g", 0.1683, 0.1682, 0.1053]], "relaxed_in": "r²SCAN+U+rVV10 (U = 2.3 eV on Co and 1.7 eV on Mn)", "starting_structure": "a calculated one from the Materials Project"}, "ground_state": {"method": "r²SCAN+U+rVV10", "program": "dft", "energy_above_hull_meV_per_atom": 168}, "notes_on_the_results": {"notes": ["By their coarse meshes of k-points, the list's energies can be several meV off.", "The magnetic order is undecided, since the lowest states are too close to rank with confidence. One of them has opposed spins and no net moment, and the values are for another. Spins are opposed in all of the Co–Co pairs at 2.82 Å and in half of the Co–Mn pairs at 2.82 Å.", "This is the lowest state found from 35 collinear starts. The list's distances and energies, per Co or Mn atom, are from rougher runs with fewer k-points, on the structure relaxed from parallel spins. With the two compared states relaxed and with the full k-points, this state lies 5.5 meV per Co or Mn atom below parallel spins. The gap depends on the order: in r²SCAN+U+rVV10 and on the same k-points, another state, with opposed spins and no net moment, has a gap that is 0.06 eV wider. The list leaves out further states, from −4.3 up.", "The electrons with a U may settle in several states, and this is the lowest that a search found in this cell. A run that starts from free atoms' orbitals, with high parallel spins, ends instead in a metal. That lies 262 meV per atom above the lowest state that a search of the orbitals finds, with both on a starting guess that a learned potential had relaxed and DFT hadn't."]}}